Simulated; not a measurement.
{"formula": "SrF2", "space_group": "Fm-3m", "property": "refractive index and optical absorption", "method": {"name": "r²SCAN by independent particles, moved to HSE06's gap, without excitons, local fields, phonons or spin–orbit coupling", "program": "dft", "known_error": "In our tests on 54 crystals with direct gaps over 1.2 eV, it missed the refractive index measured below the gap by 3% on average, while Abbe numbers were about a quarter too high, and absorption near the edge was often only half the measured."}, "notes": ["The onsets rest on HSE06's gap, which is too narrow in such halides, and leave out excitons, which lower a real edge and so take back part of that error. In our tests on five, that gap lay from 1.5 eV under the measured edge of absorption to 0.3 above it.", "The remaining notes are on the crystal's structure and ground state.", "The gap of a halide in r²SCAN is typically 25 to 35% too narrow, by our tests."], "values": {"refractive_index_at_long_wavelengths": 1.46, "electronic_permittivity": 2.13, "refractive_index_at_589_nm": 1.46, "abbe_number": 110, "onset_of_direct_absorption_at_1_per_μm_eV": 9.12, "onset_above_band_gap_eV": 0.1, "onset_of_direct_absorption_at_10_per_μm_eV": 9.66, "direct_absorption_at_589_nm_per_μm": 0, "efficiency_of_an_ideal_solar_cell_0.5_μm_thick_by_direct_absorption_percent": 0.0}, "measured": ["The measured electronic permittivity is 2.07, on a single crystal (quoted by Rodnyi, Physics of the Solid State, 2024).", "The measured refractive index is 1.435, on a powder (Swanson et al., NBS Circular 539, 1955).", "An index that is measured with visible or near-infrared light lies above its long-wavelength limit, and the more so the nearer the light is to the gap.", "Measured: electronic permittivity 2.07 (fluorite).", "Measured: electronic permittivity 2.07 (fluorite, 80 K).", "Measured: refractive index 1.44 (nominal over transparency range).", "Measured: refractive index 1.442 (at 589 nm, 298 K).", "Measured: refractive index 1.442 (C1, at 589 nm)."], "structure": {"cell": {"a": 5.791}, "sites": [["Sr", "4a", 0, 0, 0], ["F", "8c", 0.25, 0.25, 0.25]], "relaxed_in": "r²SCAN", "starting_structure": "a measured one from the Crystallography Open Database"}, "ground_state": {"method": "r²SCAN", "program": "dft", "energy_above_hull_meV_per_atom": 0, "magnetic_order": "none"}, "notes_on_the_results": {"notes": ["Every transition is moved up by 1.42 eV, which makes the least direct gap 9.12 eV, as in HSE06. The band gap in HSE06 is 9.02 eV, and without phonons nothing is absorbed between the two.", "The transition across r²SCAN's least direct gap, at Γ, is allowed: its Kane energy 2|p|²/m is 6.9 eV, as a mean over polarisations. That is summed over the 3 transitions within about 0.03 eV of the lowest.", "Up to 16 eV, the mean ε₂, smoothed, has 5 peaks, of which the lowest in energy and the most prominent are 1.3 at 11.4 eV, 2.1 at 12.2 eV, 3.9 at 13.2 eV and 2.8 at 15.3 eV."]}, "run_times": {"this_property": ["HSE06 single point with band energies (3 atoms, 5×5×5 k-mesh, bands at 2 k-points): 3 s on 16 vCPUs (Intel Xeon).", "r²SCAN single point with independent-particle optics, 2 runs (3 atoms, 7×7×7 k-mesh): 2 s (1 k-point for the optics, 14 empty bands) and 5 s (18 empty bands) on 4 vCPUs (Intel Xeon).", "Together these used 76 vCPU-seconds."]}}